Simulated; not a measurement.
{"formula": "RbTlGe2Cl6", "space_group": "C2/c", "property": "relaxed structure and formation energy", "method": {"name": "r²SCAN+rVV10", "program": "our DFT code"}, "notes": ["The values with spin–orbit coupling rest on a further run, with no atom moved. All the others leave it out. In our tests on six compounds, our DFT code and VASP differed by 0.01 eV per atom on average in the coupling's effect on the formation energy.", "The hull is built from a list of measured and predicted phases of these elements, in the same method. Most of those were relaxed by a learned potential and then loosely by DFT, which in a few left the potential's cell as it was.", "Without spin–orbit coupling, which lowers free atoms of Tl, Pb, Bi and Po, the cohesive energy is too high.", "A label such as Cl1 counts that element's sites, in the structure's order.", "The formation energy is relative to bcc Rb, hcp Tl, diamond Ge and Cl₂ molecules.", "Our list of phases has no other structure of this formula, so none was compared.", "Without spin–orbit coupling, the gap in r²SCAN+rVV10 of a halide of Tl or Pb is typically about 10% too narrow.", "With spin–orbit coupling a gap in r²SCAN+rVV10 is usually too narrow, so it needn't be nearer the real one than the gap without."], "caution": "Some of these results are doubtful; see the notes after them.", "values": {"formation_energy_eV_per_atom": -1.292, "energy_above_hull_meV_per_atom": 41, "cohesive_energy_eV_per_atom": 3.21, "band_gap_eV": 3.58, "gap_is_direct": false, "least_direct_gap_eV": 3.59, "density_g_per_cm3": 3.57, "volume_Å3_per_atom": 30.12, "magnetic_order": "none", "formation_energy_with_spin_orbit_eV_per_atom": -1.273, "band_gap_with_spin_orbit_eV": 3.42, "least_direct_gap_with_spin_orbit_eV": 3.44, "dimensions_of_bonding": 3, "is_polar": false, "nearest_neighbours_Å": {"Ge–Cl": 2.3, "Tl–Cl": 3.1, "Rb–Cl": 3.22}, "neighbours": {"Rb": "10 Cl at 3.22 to 3.61 Å", "Tl": "6 Cl (2 at 3.10, 2 at 3.20 and 2 at 3.43 Å)", "Ge": "3 Cl (1 at 2.30, 1 at 2.32 and 1 at 2.38 Å) [GeCl₃ trigonal pyramid]", "Cl1": "1 Ge at 2.32 Å, 1 Tl at 3.10 Å and 2 Rb at 3.27 and 3.49 Å", "Cl2": "1 Ge at 2.30 Å and 2 Rb at 3.46 and 3.61 Å", "Cl3": "1 Ge at 2.38 Å, 2 Tl at 3.20 and 3.43 Å and 1 Rb at 3.22 Å"}, "shortest_distances_of_other_pairs_Å": {"Tl–Ge": 3.72}, "lowest_mixture_of_other_formulas": [{"formula": "RbGeCl3", "space_group": "P2_1/m", "share_of_atoms": 0.5, "formation_energy_eV_per_atom": -1.565, "structure_is_from": "the Materials Project"}, {"formula": "TlGeCl3", "space_group": "P2_1/m", "share_of_atoms": 0.5, "formation_energy_eV_per_atom": -1.101, "structure_is_from": "Alexandria"}], "energy_above_that_mixture_meV_per_atom": 41}, "structure": {"cell": {"a": 12.477, "b": 12.115, "c": 9.44, "beta": 122.4}, "sites": [["Rb", "4e", 0, 0.1382, 0.25], ["Tl", "4e", 0, 0.7105, 0.25], ["Ge", "8f", 0.1749, 0.4016, 0.1851], ["Cl", "8f", 0.1057, 0.0842, 0.6688], ["Cl", "8f", 0.1686, 0.3802, 0.4227], ["Cl", "8f", 0.1873, 0.2121, 0.1304]], "relaxed_in": "r²SCAN+rVV10", "before_relaxation": {"source": "a calculated one from the Alexandria database", "space_group": "C2/c", "cell": {"a": 12.057, "b": 14.431, "c": 9.99, "beta": 121.08}, "sites": [["Rb", "4e", 0, 0.1319, 0.25], ["Tl", "4e", 0, 0.7646, 0.25], ["Ge", "8f", 0.1586, 0.4114, 0.2096], ["Cl", "8f", 0.1122, 0.0672, 0.6635], ["Cl", "8f", 0.1627, 0.3719, 0.4384], ["Cl", "8f", 0.1695, 0.2571, 0.1308]]}}, "notes_on_the_results": {"notes": ["DFT reaches this structure both by itself and after a learned potential has taken the relaxation's first steps. No distortion of lower symmetry was looked for, except any that an order of spins or orbitals brings, so the crystal may be unstable against one.", "The crystal's relaxation moved far from the starting structure.", "Through its 6 Cl, Tl shares edges with 2 Tl and 2 Ge, and corners with 2 Ge. Through its 3 Cl, Ge shares an edge with 1 Tl, and a corner with 1 Tl. That count leaves out Rb.", "No moments survive from a start with parallel spins.", "The band gap is indirect, from a point near k = (0.48, 0, −0.36) to a point near k = (0.63, 0, −0.32). At their nearest, the two edges' k-points lie 0.11 Å⁻¹ apart. The least direct gap lies at a point near k = (0.61, 0, −0.34). Here k is in the reciprocal axes of the conventional cell."], "on_the_method": {"known_error": "On compounds with a large volume per atom in our tests, it missed measured formation enthalpies by 0.06 eV per atom and volumes by 1.7% on average. Its competing phases and elements may have used any of our builds. Put on one zero, their energies agreed within 0.13 meV per atom in nine of ten, but about one magnetic run in fifty ended in another state."}}, "run_times": {"relaxation_and_ground_state": ["The learned potential PET-MAD, first guess at the structure, which DFT may not use (20 atoms): 12 s on 4 vCPUs (AMD EPYC).", "Our DFT code, r²SCAN+rVV10 single point, 2 runs (20 atoms, spin-polarised): 18 s (18 k-points) and 31 s (16 k-points) on 16 vCPUs (Intel Xeon).", "Our DFT code, r²SCAN+rVV10 single point (20 atoms, 12 k-points): 18 s on 4 vCPUs (Intel Xeon).", "Our DFT code, r²SCAN+rVV10 relaxation, 5 runs (20 atoms): from 13 s (12 k-points, 4 steps) to 49 s (18 k-points, 12 steps) on 16 vCPUs (Intel Xeon), summing to 1.8 min.", "Our DFT code, r²SCAN+rVV10 single point with band energies, 3 runs (20 atoms, 16 k-points): from 10 s (bands at 30 k-points) to 34 s (bands at 61 k-points) on 16 vCPUs (Intel Xeon), summing to 62 s.", "Our DFT code, r²SCAN+rVV10+SOC single point with band energies, 2 runs (20 atoms, 12 k-points): 22 s (bands at 14 k-points) and 22 s (with a search for the band edges over many further k-points) on 16 vCPUs (Intel Xeon).", "Together these used 73 vCPU-minutes."]}}